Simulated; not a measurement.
{"property": "XPS core-level shifts at a defect", "host": "α-quartz SiO₂", "formula": "SiO2", "space_group": "P3_221", "defect": "Al on a site of Si next to a vacancy of O", "symbol": "Al_Si–v_O(+1)", "charge": 1, "series": ["Core-level shifts of Al in α-quartz SiO₂", "Core-level shifts of the host's atoms around a guest on a site of Si next to a vacancy of O in α-quartz SiO₂"], "method": "Every value is calculated by DFT, and not measured, in the plane-wave PAW program VASP 6.6.1. The cell has 144 sites, on a lattice from r²SCAN in our DFT code, with one mean-value k-point, a cutoff of 410 eV and the PAW files Al_GW, O and Si_GW. The start is the lowest state of this charge in an earlier search of many sites, shapes and spins, in r²SCAN and HSE06. Its relaxation is in the meta-GGA r²SCAN, as a closed shell. That state's bonds, charges and core levels are used to choose at most three atoms, within 5.5 Å of the defect. On that structure, r²SCAN, the screened hybrid HSE06 and the GGA PBEsol give each one's binding energy as the difference of two total energies (ΔSCF), without and with a whole core hole. Its electron leaves the cell, the valence electrons relax, and the atoms and the other core electrons are held. The hole has no spin, and there is no spin–orbit coupling. Such an energy holds a constant of the PAW file, so only its shift is given, from a reference in the same supercell. Our own code aligns each cell with the perfect one by its far atoms' core levels, and takes out the potential of a charged defect's images, as Kumagai and Oba's point charges (Phys. Rev. B 89, 195205) in the crystal's calculated static permittivity. Bader charges are from critic2, with the smooth valence density summed in the whole density's basins, so they can differ from all-electron ones. The warm-ups start from neutral atoms' density, which in a charged cell draws a harmless warning from VASP's mixer (BRMIX).", "definitions": "A positive shift is to a higher binding energy. It's that between two peaks of one sample, with one Fermi level, in the limit of few defects. A defect that moves the Fermi level also moves all the peaks together, which isn't counted. A charged defect's own potential is counted, with no screening by free carriers or by a nearby defect of the other sign. The initial-state part is from the Kohn–Sham core level in the ground state, and the screening part is the rest, which is negative where the electrons screen the hole better than at the reference. The final state is the one that an SCF with a closed shell reached, and there are no satellites, widths or intensities. Few atoms lie beside a dilute defect, so a shift doesn't show that its peak could be seen. A small v is a vacancy.", "lab_check": "This method missed its lab check, whose mark was a mean miss of 25%. On 36 shifts of a host's atom with one or two known bonds changed, r²SCAN's mean miss was 0.63 eV, or 56% of the measured shifts' mean size (59% in HSE06 and 52% in PBEsol). Of the 34 that were measured at 0.3 eV or more, it gave 33 the right sign and 1 almost no shift, but it gave the smaller shift of Si–H in silicon the wrong sign. All are lines of O, C, Si, Ge or As, so no metal's line was checked, and none was measured at a lone defect in a bulk crystal. They are of the same bond at a surface, at an interface or in a film, where its strain, screening and charge differ. Our shift was too large in 13 of the 14 where our defect was charged (mostly O–H), and too small in 15 of the 22 where it was neutral. On 6 shifts between two forms of a guest, mostly in heavily doped or implanted samples, r²SCAN's mean miss was 2.55 eV (89%), with every sign right. Most of that miss is from two shifts in SiO₂ between forms of opposite charge, which it made about 2.5 times too large.", "known_error": "In our tests in r²SCAN, a cell about twice as large moved 35 shifts at 16 charged defects by a mean 0.02 eV (1.5% of their mean size) and at most 0.08, and 12 shifts at 6 neutral ones by a mean 0.04 eV (6%) and at most 0.15, at a deep defect in silicon. A cutoff of 600 eV with harder PAW files for the light elements moved 20 shifts by a mean 0.01 eV (0.7%). Like atoms' core levels in the perfect cells differ by up to 0.04 eV, and mostly by under 0.01, so a shift of under 0.1 eV means little. Searching 61 defects again, with three times the random moves, found a lower state at 7 of their 183 stable charges (4%).", "notes": ["In r²SCAN the core levels of the atoms far from Al_Si–v_O(+1) scatter by 0.16 eV, so its alignment is less sure, and any error in that moves all its shifts alike.", "In our tests on a few gas molecules, the frozen core of this PAW file for Al put two Al 2p shifts a mean 0.15 eV (12%) off all-electron ΔSCF's in PySCF."], "lines": [{"line": "Al 2p", "atom": "Al2", "which": "the defect's own Al", "neighbours_in_r²SCAN": "3 O at 1.65 to 1.68 Å", "Bader_charge_in_r²SCAN_e": 2.47, "against": "the line of Al_Si(-1) in the same crystal", "shift_eV": {"r²SCAN": 3.14, "HSE06": 3.19, "PBEsol": 3.08}, "agreement_between_methods": "The three methods agree on the sign. They span 0.11 eV, or 4% of their mean size.", "parts_in_r²SCAN_eV": {"initial_state": 2.99, "screening": 0.15}, "alignment_and_images_included_in_r²SCAN_eV": 1.37, "reference_sites_in_r²SCAN": [{"neighbours": "4 O at 1.73 Å", "Bader_charge_e": 2.49}]}, {"line": "O 1s", "atom": "O8", "which": "the O whose bonds the defect changes most, or one of several such, which is on or near a site of its own, 1.7 Å from the nearest part of the defect", "neighbours_in_r²SCAN": "1 Si at 1.61 Å and 1 Al at 1.68 Å", "Bader_charge_in_r²SCAN_e": -1.6, "against": "the line of O in the perfect crystal", "shift_eV": {"r²SCAN": -0.02, "HSE06": -0.01, "PBEsol": 0.02}, "agreement_between_methods": "The three methods agree that it's within 0.1 eV of zero. They span 0.04 eV.", "parts_in_r²SCAN_eV": {"initial_state": 0.07, "screening": -0.09}, "alignment_and_images_included_in_r²SCAN_eV": 0.61, "reference_sites_in_r²SCAN": [{"neighbours": "2 Si at 1.61 to 1.62 Å", "Bader_charge_e": -1.62}]}, {"line": "O 1s", "atom": "O9", "which": "of the O at and around the defect, the one with the largest initial-state shift, which is on or near a site of its own, 1.8 Å from the nearest part of the defect", "neighbours_in_r²SCAN": "3 Si at 1.77 to 1.82 Å", "Bader_charge_in_r²SCAN_e": -1.66, "against": "the line of O in the perfect crystal", "shift_eV": {"r²SCAN": 3.02, "HSE06": 3.06, "PBEsol": 2.91}, "agreement_between_methods": "The three methods agree on the sign. They span 0.15 eV, or 5% of their mean size.", "parts_in_r²SCAN_eV": {"initial_state": 3.42, "screening": -0.4}, "alignment_and_images_included_in_r²SCAN_eV": 0.58, "reference_sites_in_r²SCAN": [{"neighbours": "2 Si at 1.61 to 1.62 Å", "Bader_charge_e": -1.62}]}], "structure_in_r²SCAN": {"shape": "One Si lies between the sites, with 4 O at 1.58 to 1.82 Å. One Al lies 0.46 Å from a 4-fold site of Si, with 3 O at 1.65 to 1.68 Å. A 2-fold site of O is empty, 3.01 Å from the Si and 2.07 Å from the Al. A 4-fold site of Si is empty, 1.40 Å from the Si and 3.49 Å from the Al. The two empty sites are 1.62 Å apart. Those two atoms are 4.85 Å apart.", "largest_force_eV_per_Å": 0.02, "triplet_above_the_closed_shell_at_this_structure_and_k_point_eV": 6.25, "nearest_and_most_shifted_atoms": {"columns": "atom, x, y and z (Å from the defect's middle), Bader charge (e), and initial-state shift (eV; Al 2p, O 1s and Si 2p) from its own site in the perfect crystal, or for one of the defect's own atoms from its reference", "rows": ["Si1 -1.292 1.229 -1.452 +3.21 +1.84", "Al2 1.199 -1.814 1.384 +2.47 +2.99", "O3 -1.652 1.872 -0.051 -1.61 +1.38", "O4 -1.664 -0.309 -1.511 -1.60 +1.26", "O5 0.234 1.419 -1.898 -1.60 +1.38", "O6 -0.096 -1.794 2.409 -1.62 +0.00", "O7 2.669 -1.309 2.001 -1.61 -0.05", "O8 1.118 -2.440 -0.171 -1.60 +0.07", "O9 -2.207 2.215 -2.672 -1.66 +3.42", "Si10 2.065 -3.638 -0.671 +3.22 +0.26", "Si11 1.035 2.741 -2.419 +3.23 +0.94", "Si12 3.628 -1.821 3.174 +3.23 +0.23", "O13 2.890 -4.204 0.622 -1.62 +0.54", "Si14 -1.470 -1.617 -2.485 +3.23 +0.79", "O15 -4.330 1.251 -1.571 -1.61 +1.16", "Si16 -3.881 2.615 -2.263 +3.22 +1.72", "Si17 -1.383 2.858 -4.113 +3.21 +1.68", "O18 -4.718 2.938 -3.587 -1.61 +1.24"]}, "references": {"Al_Si(-1)": "One Al lies on a 4-fold site of Si, with 4 O at 1.73 Å."}, "primitive_cell_Å": ["4.9192 0.0000 0.0000", "-2.4596 4.2602 0.0000", "0.0000 0.0000 5.4160"], "supercell_matrix": [[-2, 1, 0], [-2, -3, 0], [2, 1, 2]], "nearest_image_Å": 13}, "run_times": ["r²SCAN relaxation in VASP, with core levels and a triplet's single point (143 atoms): 770 s on 16 vCPUs (Intel Xeon).", "r²SCAN relaxation of the perfect cell in VASP, with core levels and Bader charges (144 atoms): 271 s on 16 vCPUs (Intel Xeon).", "r²SCAN relaxation in VASP, with core levels, a triplet's single point and Bader charges (144 atoms): 1,072 s on 16 vCPUs (AMD EPYC).", "r²SCAN single point in VASP, and its Bader charges in critic2, 3 runs (143 to 144 atoms): 191 to 282 s each on 16 vCPUs (AMD EPYC).", "r²SCAN single points without a core hole and with each, in VASP, from a semilocal warm-up, 3 runs (143 to 144 atoms): 248 to 579 s each on 16 vCPUs (AMD EPYC).", "HSE06 single point without a core hole, in VASP, from a semilocal warm-up, 3 runs (143 to 144 atoms): 589 to 873 s each on 16 vCPUs (AMD EPYC, Intel Xeon).", "HSE06 single point with a core hole, in VASP, from a semilocal warm-up, 5 runs (143 to 144 atoms): 597 to 1,044 s each on 16 vCPUs (AMD EPYC).", "PBEsol single points without a core hole and with each, in VASP, from a semilocal warm-up, 3 runs (143 to 144 atoms): 157 to 247 s each on 16 vCPUs (AMD EPYC).", "PBEsol single point without a core hole, in VASP, from a semilocal warm-up (144 atoms): 74 s on 16 vCPUs (Intel Xeon)."]}